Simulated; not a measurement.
{"material": "amorphous SiO₂/largely crystalline HfO₂ with an oxide layer of Zr, at 10.9×10¹⁴ cations/cm²", "family": "thinner and thicker dipole layers between amorphous silica and largely crystalline hafnia", "design": {"dopant": "Zr", "codopant": null, "share": 50, "cations": 12}, "added_cations_1e14_per_cm2": {"Zr": 10.88}, "method": "Learned potentials made this structure. NEP89 quenched the two films, and PET-MAD relaxed them, and then, with every mass set to 25 u, melted the middle of the stack at 5000 K, held it at 3200 K for 4.5 ps, cooled it to 1400 K in 9 ps and then to 100 K, and relaxed it. r²SCAN at 500 eV (PAW, Γ point, dipole correction) then relaxed it for up to 12 steps, towards 0.12 eV/Å. Atoms tagged 0 stayed where the potentials put them, and those tagged 2 moved as one body. The undoped stacks' and crystalline oxides' values were calculated beforehand in the DFT code, with the same PAW files. A threshold shift is the vacuum step of a blank, which is the same stack with a layer of HfO₂, less this stack's. The blank's layer has as many cations as this one. What HSE06 adds to the blank is taken from a blank with eight. No cell was tested for whether bonds still join the silica to the hafnia.", "check_against_measurements": "At this dose the method failed its check. With La, Al and Y, mean shifts from the blank were 0.37 V off, where predicting no shift gives 0.29, though the three came out in the measured order. From the stack with no layer, which wasn't the check's zero, they were 0.20 V off. The measured values were interpolated or scaled from other doses, and the other elements and quantities are unchecked at this one. No measured shift was compared for Zr.", "limits": "There is no silicon channel, gate metal or fixed charge, and the layer was put at the interface by hand. The potentials have no explicit long-range electrostatics. PET-MAD's energies favour large dipoles more than r²SCAN's do, so it probably exaggerates differences between layers. The slab's free faces can set its gap. The melt's height is fixed by an assumed volume for each oxide, which the added thickness mostly repeats.", "note": "This is one small glass. Its step scatters from glass to glass by 0.6 to 1.2 V, depending on the layer, so only the mean of many is a prediction. A state's shares are as the DFT code divides it among the atoms, and another division would give other shares.", "zero_of_the_shifts": "The blank only adds HfO₂ to HfO₂, which should shift nothing, yet its vacuum step lies 0.41 ± 0.05 V from that of the stack with no layer, for an unknown cause. So the zero of these shifts is unsure by about that much, and those from the blank were mostly more negative than the measured ones. This layer's mean shift is negative from the blank and positive from the stack with no layer, so the calculation doesn't show which way it moves a threshold.", "threshold_shift_of_all_cells_V": {"mean": -0.118, "standard_error": 0.066, "cells": 128, "mean_from_the_stack_with_no_layer": 0.292}, "r2SCAN": {"vacuum_step_hafnia_less_silica_eV": -1.021, "slab_gap_eV": 4.433, "highest_filled_state_shares": {"Si": 0.0, "O": 0.95, "Hf": 0.05, "Zr": 0.0}, "lowest_empty_state_shares": {"Si": 0.01, "O": 0.31, "Hf": 0.03, "Zr": 0.65}, "threshold_shift_V": -0.603, "largest_force_left_eV_per_angstrom": 0.082, "dopants": {"Zr": {"effective_coordination_number": 5.2, "oxygen_bond_angstrom": 2.077, "share_of_its_oxygens_on_Si": 0.28, "share_of_its_oxygens_on_Hf": 0.39}}, "Si_O_Si_bridges": 43, "oxygens_on_one_Si": 10, "O_O_bonds": 0}, "structure_from_the_learned_potentials": {"cell_angstrom": [10.5, 10.5, 31.0], "elements": "Si Si O O O O Si Si O Si Si Si O O Si O O O O O Si Si Si O Si Si O O Si Si O Si O O O O O Si Si O O O O O O O O O O O Si O Si O O O Si O O O Si O O O O O O O O Si Si O O O O O Hf Hf Hf O O O Hf O O O O O Hf O Hf O Hf O O O O Hf O O Hf O Hf Hf Hf O O Hf Hf O Hf O O O O O Hf O O O O O Hf Hf Hf O Hf O Hf O O O O O O Hf O O O O O Hf O Hf O Zr O O O O O Zr O O O O Zr O O Zr O Zr O Zr O O O O O Zr O Zr Zr Zr O O Zr O O Zr", "tags": "111011101000100000101010100111110001000011100110010010100101111001100101112111111212122221212121122212221112112222121112212121122211112222221121111111111111111111111111111111111111", "positions_angstrom": [[1.737, 9.997, 12.619], [8.041, 1.129, 9.42], [1.94, 5.733, 9.759], [2.651, 1.291, 7.423], [1.283, 8.521, 13.087], [8.649, 0.744, 13.446], [7.865, 7.974, 11.831], [8.625, 1.405, 6.314], [7.605, 7.862, 10.247], [2.862, 2.906, 7.354], [1.826, 6.92, 8.707], [10.411, 3.842, 6.264], [6.333, 4.607, 11.324], [6.499, 3.457, 7.587], [7.624, 4.631, 7.631], [4.256, 3.054, 6.432], [7.015, 5.874, 6.808], [8.949, 10.359, 5.891], [7.762, 2.023, 15.385], [7.37, 8.236, 5.766], [9.368, 0.139, 12.114], [3.783, 0.12, 7.461], [2.606, 4.328, 10.134], [3.461, 9.398, 6.43], [8.469, 0.553, 15.068], [7.291, 8.768, 8.972], [8.755, 1.414, 7.957], [0.266, 5.415, 12.643], [9.11, 5.162, 12.686], [7.554, 3.998, 10.475], [2.608, 10.099, 11.26], [4.894, 7.977, 12.397], [2.096, 7.242, 5.561], [6.136, 8.044, 8.082], [7.091, 1.838, 5.828], [1.191, 5.54, 15.372], [9.135, 4.276, 7.177], [0.604, 6.722, 6.048], [6.324, 7.329, 6.618], [3.176, 3.6, 8.812], [2.589, 0.43, 13.668], [0.423, 0.356, 12.295], [7.298, 2.465, 9.988], [7.843, 4.937, 9.195], [9.776, 2.42, 5.682], [4.206, 8.762, 13.605], [1.798, 8.292, 9.576], [1.421, 3.504, 6.847], [3.222, 7.095, 7.884], [8.822, 4.135, 11.466], [3.409, 7.758, 6.405], [8.639, 8.682, 8.013], [5.002, 4.822, 12.191], [4.869, 7.239, 5.897], [4.23, 8.155, 10.91], [10.0, 7.893, 5.783], [8.78, 8.806, 6.364], [1.637, 9.657, 17.977], [7.026, 10.352, 9.22], [5.075, 4.068, 13.615], [1.074, 3.941, 12.493], [6.447, 8.425, 12.438], [1.435, 3.56, 10.95], [5.224, 0.85, 7.236], [3.758, 9.966, 8.922], [0.108, 2.876, 13.187], [3.843, 4.559, 11.126], [0.204, 5.249, 5.427], [0.657, 6.54, 7.665], [3.117, 9.101, 10.131], [5.748, 2.313, 6.715], [9.013, 0.747, 10.656], [6.124, 7.825, 20.031], [0.883, 2.498, 21.88], [7.864, 2.542, 25.567], [8.567, 4.244, 19.658], [7.391, 6.156, 20.182], [4.744, 4.339, 21.373], [4.781, 7.862, 21.491], [3.327, 4.26, 19.854], [7.008, 9.238, 18.116], [2.615, 6.046, 25.561], [10.086, 7.803, 21.444], [10.306, 2.545, 25.51], [1.312, 2.818, 15.593], [7.866, 6.04, 25.562], [2.608, 9.546, 25.565], [10.26, 7.797, 23.553], [9.011, 7.794, 25.14], [8.812, 2.575, 21.607], [6.424, 9.542, 24.04], [8.715, 7.854, 19.932], [9.012, 0.791, 25.142], [0.856, 5.995, 21.917], [7.537, 4.288, 23.75], [3.673, 8.47, 19.195], [8.529, 0.774, 19.9], [3.758, 0.793, 25.14], [5.01, 0.792, 23.555], [7.539, 0.789, 23.754], [2.145, 2.559, 20.154], [5.011, 7.791, 23.553], [3.758, 7.795, 25.137], [3.761, 4.294, 25.142], [9.979, 0.834, 21.426], [6.132, 4.408, 19.959], [3.923, 3.476, 15.978], [1.175, 6.047, 24.034], [7.536, 9.499, 20.278], [6.123, 6.072, 21.916], [6.424, 6.041, 24.039], [7.538, 7.793, 23.752], [5.01, 4.292, 23.557], [10.262, 0.793, 23.554], [1.861, 2.697, 18.067], [10.307, 6.046, 25.507], [1.997, 5.852, 20.176], [8.856, 6.012, 21.595], [5.988, 0.574, 19.865], [2.288, 7.797, 23.746], [2.29, 0.796, 23.748], [8.931, 9.557, 21.758], [6.424, 2.539, 24.04], [7.332, 2.478, 20.105], [1.172, 9.546, 24.035], [7.021, 2.627, 18.042], [4.69, 0.799, 21.458], [10.302, 9.546, 25.509], [1.175, 2.545, 24.037], [2.613, 2.546, 25.566], [3.6, 9.521, 21.606], [6.189, 9.565, 21.923], [0.896, 9.631, 21.84], [7.637, 6.329, 18.013], [5.049, 9.542, 25.508], [9.012, 4.29, 25.137], [5.055, 2.542, 25.514], [5.057, 6.046, 25.513], [7.86, 9.542, 25.573], [2.289, 4.295, 23.75], [3.613, 6.216, 21.378], [9.921, 4.266, 21.462], [10.261, 4.291, 23.552], [5.129, 9.836, 18.362], [2.701, 0.743, 16.07], [3.014, 2.365, 14.443], [5.121, 0.773, 17.062], [4.903, 1.36, 14.575], [6.452, 4.396, 16.212], [8.725, 4.592, 14.133], [8.398, 6.593, 12.457], [2.066, 9.664, 20.078], [1.894, 6.051, 18.133], [9.484, 7.611, 15.647], [4.876, 6.367, 12.814], [0.783, 4.238, 20.011], [5.855, 2.38, 16.186], [3.678, 6.072, 16.337], [1.916, 8.338, 15.643], [0.626, 7.283, 14.592], [1.123, 7.76, 20.072], [2.718, 7.804, 17.349], [3.616, 2.538, 21.64], [8.017, 4.386, 17.622], [6.119, 2.479, 21.785], [4.427, 8.796, 16.699], [8.993, 9.065, 12.13], [7.663, 9.771, 15.505], [2.462, 3.908, 13.309], [9.766, 3.056, 14.998], [3.396, 0.795, 19.748], [2.165, 4.495, 16.733], [5.182, 5.537, 15.158], [4.066, 10.068, 15.114], [9.932, 0.887, 15.818], [9.714, 3.981, 16.786], [1.164, 1.02, 17.179], [6.418, 7.051, 15.385], [0.78, 0.883, 19.805], [7.72, 7.96, 16.513]]}, "structure_after_r2SCAN": {"cell_angstrom": [10.5, 10.5, 31.0], "elements": "Si Si O O O O Si Si O Si Si Si O O Si O O O O O Si Si Si O Si Si O O Si Si O Si O O O O O Si Si O O O O O O O O O O O Si O Si O O O Si O O O Si O O O O O O O O Si Si O O O O O Hf Hf Hf O O O Hf O O O O O Hf O Hf O Hf O O O O Hf O O Hf O Hf Hf Hf O O Hf Hf O Hf O O O O O Hf O O O O O Hf Hf Hf O Hf O Hf O O O O O O Hf O O O O O Hf O Hf O Zr O O O O O Zr O O O O Zr O O Zr O Zr O Zr O O O O O Zr O Zr Zr Zr O O Zr O O Zr", "tags": "111011101000100000101010100111110001000011100110010010100101111001100101112111111212122221212121122212221112112222121112212121122211112222221121111111111111111111111111111111111111", "positions_angstrom": [[1.662, 9.933, 12.592], [8.024, 1.139, 9.414], [1.96, 5.738, 9.764], [2.651, 1.291, 7.423], [1.234, 8.433, 12.991], [8.573, 0.8, 13.416], [7.834, 7.97, 11.826], [8.625, 1.405, 6.314], [7.607, 7.861, 10.24], [2.862, 2.906, 7.354], [1.826, 6.92, 8.707], [10.411, 3.842, 6.264], [6.311, 4.647, 11.298], [6.499, 3.457, 7.587], [7.624, 4.631, 7.631], [4.256, 3.054, 6.432], [7.015, 5.874, 6.808], [8.949, 10.359, 5.891], [7.586, 2.013, 15.343], [7.37, 8.236, 5.766], [9.306, 0.158, 12.112], [3.783, 0.12, 7.461], [2.597, 4.317, 10.139], [3.461, 9.398, 6.43], [8.324, 0.562, 15.029], [7.291, 8.768, 8.972], [8.755, 1.414, 7.957], [0.239, 5.386, 12.625], [9.086, 5.152, 12.65], [7.522, 3.998, 10.464], [2.562, 10.112, 11.254], [4.842, 7.977, 12.398], [2.096, 7.242, 5.561], [6.136, 8.044, 8.082], [7.091, 1.838, 5.828], [1.063, 5.528, 15.355], [9.135, 4.276, 7.177], [0.604, 6.722, 6.048], [6.324, 7.329, 6.618], [3.176, 3.6, 8.812], [2.454, 0.318, 13.716], [0.364, 0.32, 12.296], [7.26, 2.468, 9.973], [7.843, 4.937, 9.195], [9.776, 2.42, 5.682], [4.177, 8.766, 13.612], [1.779, 8.302, 9.557], [1.421, 3.504, 6.847], [3.222, 7.095, 7.884], [8.796, 4.113, 11.446], [3.409, 7.758, 6.405], [8.639, 8.682, 8.013], [4.988, 4.822, 12.194], [4.869, 7.239, 5.897], [4.193, 8.174, 10.908], [10.0, 7.893, 5.783], [8.78, 8.806, 6.364], [1.444, 9.653, 17.948], [7.026, 10.352, 9.22], [5.119, 4.104, 13.621], [1.046, 3.914, 12.489], [6.404, 8.376, 12.423], [1.411, 3.553, 10.941], [5.224, 0.85, 7.236], [3.758, 9.966, 8.922], [0.076, 2.853, 13.191], [3.824, 4.507, 11.147], [0.204, 5.249, 5.427], [0.657, 6.54, 7.665], [3.088, 9.116, 10.126], [5.748, 2.313, 6.715], [8.996, 0.766, 10.647], [5.887, 7.922, 19.927], [0.63, 2.547, 21.827], [7.6, 2.612, 25.515], [8.326, 4.279, 19.632], [7.16, 6.219, 20.12], [4.505, 4.411, 21.322], [4.539, 7.932, 21.417], [3.093, 4.325, 19.817], [6.95, 9.243, 18.04], [2.35, 6.116, 25.509], [9.858, 7.857, 21.398], [10.042, 2.615, 25.458], [1.125, 2.813, 15.636], [7.602, 6.11, 25.51], [2.344, 9.616, 25.513], [9.996, 7.867, 23.501], [8.747, 7.864, 25.088], [8.566, 2.627, 21.572], [6.16, 9.612, 23.988], [8.49, 7.908, 19.906], [8.748, 0.861, 25.09], [0.602, 6.061, 21.873], [7.273, 4.358, 23.698], [3.471, 8.506, 19.192], [8.285, 0.83, 19.872], [3.494, 0.863, 25.088], [4.746, 0.862, 23.503], [7.275, 0.859, 23.702], [1.916, 2.627, 20.134], [4.747, 7.861, 23.501], [3.494, 7.864, 25.085], [3.496, 4.364, 25.09], [9.751, 0.896, 21.367], [5.893, 4.475, 19.903], [3.746, 3.417, 15.957], [0.911, 6.116, 23.982], [7.333, 9.56, 20.267], [5.88, 6.165, 21.842], [6.16, 6.11, 23.987], [7.274, 7.863, 23.7], [4.746, 4.362, 23.505], [9.998, 0.863, 23.502], [1.703, 2.75, 18.052], [10.043, 6.116, 25.455], [1.756, 5.911, 20.146], [8.606, 6.064, 21.542], [5.726, 0.557, 19.795], [2.024, 7.867, 23.694], [2.025, 0.866, 23.697], [8.701, 9.618, 21.735], [6.159, 2.609, 23.988], [7.097, 2.531, 20.07], [0.908, 9.616, 23.983], [6.79, 2.634, 18.013], [4.437, 0.86, 21.403], [10.038, 9.616, 25.458], [0.911, 2.615, 23.985], [2.349, 2.616, 25.514], [3.354, 9.581, 21.573], [5.945, 9.613, 21.876], [0.657, 9.709, 21.778], [7.468, 6.349, 17.969], [4.785, 9.612, 25.456], [8.747, 4.36, 25.086], [4.791, 2.612, 25.462], [4.793, 6.116, 25.461], [7.596, 9.612, 25.521], [2.025, 4.365, 23.698], [3.372, 6.282, 21.341], [9.667, 4.321, 21.41], [9.997, 4.361, 23.5], [5.059, 9.719, 18.294], [2.529, 0.731, 16.106], [2.778, 2.276, 14.478], [5.022, 0.643, 16.957], [4.699, 1.357, 14.546], [6.272, 4.379, 16.189], [8.656, 4.594, 14.086], [8.41, 6.597, 12.425], [1.846, 9.723, 20.038], [1.71, 6.084, 18.104], [9.414, 7.631, 15.617], [4.775, 6.369, 12.79], [0.54, 4.307, 19.967], [5.663, 2.356, 16.131], [3.544, 6.037, 16.353], [1.834, 8.342, 15.582], [0.544, 7.266, 14.547], [0.888, 7.815, 20.028], [2.535, 7.815, 17.344], [3.378, 2.625, 21.622], [7.805, 4.39, 17.593], [5.87, 2.529, 21.718], [4.285, 8.701, 16.69], [8.916, 9.093, 12.158], [7.528, 9.756, 15.41], [2.424, 3.867, 13.323], [9.628, 3.052, 14.979], [3.105, 0.897, 19.776], [2.05, 4.502, 16.741], [5.061, 5.569, 15.136], [3.917, 10.037, 15.147], [9.767, 0.889, 15.813], [9.49, 3.952, 16.758], [0.976, 1.047, 17.207], [6.338, 7.038, 15.343], [0.527, 0.94, 19.699], [7.638, 7.967, 16.466]]}, "run_times": ["melt and quench of 2 cells with the learned potential PET-MAD, 64 runs (180 atoms): 3,702 to 5,894 s each on 4 vCPUs (AMD EPYC, Intel Xeon).", "r²SCAN relaxation, 128 runs (180 atoms): 91 to 1,520 s each on 16 vCPUs (AMD EPYC, Intel Xeon).", "HSE06 single point, 4 runs (180 atoms): 464 to 622 s each on 16 vCPUs (AMD EPYC)."]}